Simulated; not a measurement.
{"formula": "MgFe2NiC", "space_group": "P4/mmm", "property": "magnetic ground state among collinear orders", "method": {"name": "r²SCAN", "program": "dft", "known_error": "On metals of V to Ni other than oxides and halides in our tests, it told rightly whether a magnet has a net moment or is an antiferromagnet in 82 of 96, made strong magnets' net moments 14% too large on average, and gave moments to 13 of 22 that have no magnetic order. Its competing phases and elements may have used any of our builds. Put on one zero, their energies agreed within 0.13 meV per atom in nine of ten, but about one magnetic run in fifty ended in another state."}, "notes": ["The moments are spins alone, and a site's is that within a sphere whose radius is about 0.4 of its atom's shortest bond.", "r²SCAN puts the magnetic metals Cr, Fe and Co too low in energy beside many of their compounds, so one that has been made can seem unstable, most of all where that element is among its competing phases.", "Plain r²SCAN's moments in the antiferromagnetic metals that we tested were about right where the measured ones are large, but 1 to 2 μB too high where those are about 2 μB or less. Plain r²SCAN also gives moments, small or large, to many metals that have no magnetic order."], "caution": "Some of these results are doubtful; see the notes after them.", "values": {"magnetic_order": "antiferromagnetic", "kind_of_order_is_decided_in_this_method": true, "net_moment_μB_per_formula_unit": 0.0, "site_moments_μB": {"Fe": [2.28, -2.28]}, "list_of_orders": [{"order": "the ground state's order (spins opposed in half of the Fe–Fe pairs at 2.71 Å, all of the bridged Fe–Fe pairs at 3.83 Å, all of the other Fe–Fe pairs at 3.83 Å and none of the Fe–Fe pairs at 3.89 Å)", "energy_meV_per_magnetic_atom": -48}, {"order": "spins opposed in none of the Fe–Fe pairs at 2.71 Å, none of the bridged Fe–Fe pairs at 3.83 Å, none of the other Fe–Fe pairs at 3.83 Å and all of the Fe–Fe pairs at 3.89 Å", "energy_meV_per_magnetic_atom": -12.8}, {"order": "parallel spins", "energy_meV_per_magnetic_atom": 0}, {"order": "spins opposed in all of the Fe–Fe pairs at 2.71 Å, none of the bridged Fe–Fe pairs at 3.83 Å, none of the other Fe–Fe pairs at 3.83 Å and all of the Fe–Fe pairs at 3.89 Å", "energy_meV_per_magnetic_atom": 46}]}, "structure": {"cell": {"a": 3.857, "c": 3.859}, "sites": [["Mg", "1a", 0, 0, 0], ["Fe", "2e", 0, 0.5, 0.5], ["Ni", "1c", 0.5, 0.5, 0], ["C", "1d", 0.5, 0.5, 0.5]], "relaxed_in": "r²SCAN", "starting_structure": "a calculated one from the Alexandria database"}, "ground_state": {"method": "r²SCAN", "program": "dft", "energy_above_hull_meV_per_atom": 122}, "notes_on_the_results": {"notes": ["By their coarse meshes of k-points, the list's energies can be several meV off.", "Spins are opposed in half of the Fe–Fe pairs at 2.73 Å and in 2/3 at 3.86 Å. The spins form alternating (110) layers, 2.7 Å apart.", "This is the lowest state found from 15 collinear starts. The list's distances and energies, per Fe, are from rougher runs with fewer k-points, on the structure relaxed from parallel spins. With the two compared states relaxed and with the full k-points, this state lies 67 meV per Fe below parallel spins. The list leaves out further states, from +1.4 up.", "In its magnetic order, a distortion strains the crystal by up to 2.6%, which is averaged out in the structure that is given."]}}